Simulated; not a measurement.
{"formula": "Rb3Cd2Cl7", "space_group": "I4/mmm", "property": "refractive index and optical absorption", "method": {"name": "r²SCAN+rVV10 by independent particles, moved to HSE06's gap, without excitons, local fields, phonons or spin–orbit coupling", "program": "dft", "known_error": "In our tests on 54 crystals with direct gaps over 1.2 eV, it missed the refractive index measured below the gap by 3% on average, while Abbe numbers were about a quarter too high, and absorption near the edge was often only half the measured."}, "notes": ["The onsets share the error of HSE06's gap. In our tests on 31 oxides and halides of Zn, Cd, Ga, In, Ge, Sn or Sb, HSE06's gap was nearly always narrower than the measured one, by 0.55 eV on average.", "The remaining notes are on the crystal's structure and ground state.", "The gap of a halide in r²SCAN+rVV10 is typically 25 to 35% too narrow, by our tests."], "structure": {"cell": {"a": 5.178, "c": 26.273}, "sites": [["Rb", "2a", 0, 0, 0], ["Rb", "4e", 0, 0, 0.18], ["Cd", "4e", 0, 0, 0.3999], ["Cl", "2b", 0, 0, 0.5], ["Cl", "4e", 0, 0, 0.3024], ["Cl", "8g", 0, 0.5, 0.095]], "relaxed_in": "r²SCAN+rVV10", "starting_structure": "a calculated one from the Materials Cloud three-dimensional crystals database, as copied in the data set Massive Atomic Diversity"}, "values": {"refractive_index_at_long_wavelengths": 1.7, "electronic_permittivity": 2.89, "refractive_index_at_589_nm": 1.73, "birefringence_at_long_wavelengths": 0.003, "birefringence_at_589_nm": 0.004, "abbe_number": 36, "onset_of_direct_absorption_at_1_per_μm_eV": 4.55, "onset_above_band_gap_eV": 0.62, "onset_of_direct_absorption_at_10_per_μm_eV": 6.04, "direct_absorption_at_589_nm_per_μm": 0, "efficiency_of_an_ideal_solar_cell_0.5_μm_thick_by_direct_absorption_percent": 0.0}, "ground_state": {"method": "r²SCAN+rVV10", "program": "dft", "energy_above_hull_meV_per_atom": 15, "magnetic_order": "none"}, "notes_on_the_results": {"notes": ["Every transition is moved up by 0.77 eV, which makes the least direct gap 4.52 eV, as in HSE06. The band gap in HSE06 is 3.92 eV, and without phonons nothing is absorbed between the two.", "The transition across r²SCAN+rVV10's least direct gap, at Γ, is allowed: its Kane energy 2|p|²/m is 1.74 eV, as a mean over polarisations (2.6 across c and 0.00 along c). That is summed over the 2 transitions within about 0.03 eV of the lowest. Another strong transition lies only 0.11 eV higher, and isn't counted.", "Some polarisation reaches 1 per μm at 4.53 eV, and at 4.62 eV all of them do, a spread of 0.08 eV. By axis, it is first reached at 4.53 eV across c and 4.62 eV along c.", "Up to 12 eV, the mean ε₂, smoothed, has a peak of 3.7 at 10.4 eV."]}, "run_times": {"this_property": ["HSE06 single point with band energies (12 atoms, 25 k-points, bands at 4 k-points): 21 s on 16 vCPUs (AMD EPYC).", "r²SCAN+rVV10 single point with independent-particle optics, 2 runs (12 atoms, 64 k-points): 28 s (1 k-point for the optics, 31 empty bands) and 2.3 min (63 empty bands) on 4 vCPUs (AMD EPYC).", "Together these used 17 vCPU-minutes."]}}